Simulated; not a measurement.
{"formula": "MgGa2SnO6", "space_group": "R3", "property": "electric field gradients and quadrupole couplings", "method": {"name": "r²SCAN", "program": "dft", "known_error": "In our tests on 74 crystals, 83 quadrupole couplings of various elements lay typically 10% from the measured ones, and within 25% four times in five, though small ones can be far off."}, "notes": ["The gradients are for atoms at rest. Vzz is the tensor's principal value of largest size. A coupling is the size of eQVzz/h, for the isotope's tabulated quadrupole moment Q (Stone, IAEA, INDC(NDS)-0833, 2021). A site's number counts its element's sites in the structure's order.", "Spin–orbit coupling is left out, which can move the gradients at and beside Sn. In our tests it moved some heavy elements' by next to nothing, and Bi's in Bi₂Se₃ by over half.", "The remaining notes are on the crystal's structure and ground state.", "The gap in r²SCAN is typically 20 to 30% too narrow, by our tests."], "values": {"sites": {"Mg": {"Vzz_1e21_V_per_m2": 0.62, "asymmetry": 0.0, "isotope": "25Mg", "quadrupole_coupling_size_MHz": 2.96, "highest_NQR_line_MHz": 0.888}, "Ga1": {"Vzz_1e21_V_per_m2": 4.16, "asymmetry": 0.0, "Vzz_axis": "along c", "isotope": "69Ga", "quadrupole_coupling_size_MHz": 17.2, "highest_NQR_line_MHz": 8.6}, "Ga2": {"Vzz_1e21_V_per_m2": 2.17, "asymmetry": 0.0, "Vzz_axis": "along c", "isotope": "69Ga", "quadrupole_coupling_size_MHz": 8.95, "highest_NQR_line_MHz": 4.48}, "Sn": {"Vzz_1e21_V_per_m2": 3.76, "asymmetry": 0.0}, "O1": {"Vzz_1e21_V_per_m2": -7.37, "asymmetry": 0.58, "isotope": "17O", "quadrupole_coupling_size_MHz": 4.56, "highest_NQR_line_MHz": 1.29}, "O2": {"Vzz_1e21_V_per_m2": -5.05, "asymmetry": 0.77, "isotope": "17O", "quadrupole_coupling_size_MHz": 3.13, "highest_NQR_line_MHz": 0.858}}}, "structure": {"cell": {"a": 5.12, "c": 13.753}, "sites": [["Mg", "3a", 0, 0, 0], ["Ga", "3a", 0, 0, 0.2129], ["Ga", "3a", 0, 0, 0.7105], ["Sn", "3a", 0, 0, 0.5014], ["O", "9b", 0.0378, 0.3553, 0.7733], ["O", "9b", 0.0427, 0.6855, 0.2727]], "relaxed_in": "r²SCAN", "starting_structure": "a calculated one from the Alexandria database"}, "ground_state": {"method": "r²SCAN", "program": "dft", "energy_above_hull_meV_per_atom": 59, "magnetic_order": "none"}, "notes_on_the_results": {"notes": ["By Löwdin's projections, Ga1's p orbital along the axis of Vzz holds 0.44 electrons, and the two across it 0.44 each on average; Ga2's p orbital along the axis of Vzz holds 0.43 electrons, and the two across it 0.45 each on average. These counts move charge from anions to cations, so they compare only between sites with like neighbours, and to about 0.03 electron. In our tests an imbalance of under 0.2 electron followed the gradient poorly."]}, "run_times": {"this_property": ["r²SCAN single point with electric field gradients (10 atoms, 432 k-points): 16 s on 4 vCPUs (AMD EPYC).", "r²SCAN single point (10 atoms, 432 k-points): 21 s on 4 vCPUs (AMD EPYC).", "Together these used 2.5 vCPU-minutes."]}}